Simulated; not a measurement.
{"formula": "AsP", "space_group": "C2/m", "property": "band gap", "method": {"name": "HSE06, without phonons or spin–orbit coupling, but for the values that name the coupling", "program": "dft", "known_error": "In our tests on 27 semiconductors to which it gave under 1 eV, HSE06 missed the measured gap by 0.2 eV on average."}, "notes": ["The change that spin–orbit coupling makes to the gap is from HSE06 made self-consistent with it.", "Coordinates of k are in the reciprocal axes of the conventional cell."], "values": {"band_gap_eV": 0.43, "gap_type": "direct", "valence_top_at": "zone-boundary point k = (1, 0, 0)", "conduction_bottom_at": "zone-boundary point k = (1, 0, 0)", "least_direct_gap_eV": 0.43, "band_gap_with_spin_orbit_eV": 0.42, "least_direct_gap_with_spin_orbit_eV": 0.42}, "measured": ["Measured on P0.5As0.5 (alloy, Cmce): band gap 0.26 eV (absorption edge from polarised infrared reflection).", "Measured on AsP (alloy, Cmce): band gap 0.23 eV (FTIR absorption)."], "structure": {"cell": {"a": 10.899, "b": 3.485, "c": 4.545, "beta": 88.06}, "sites": [["As", "4i", 0.1091, 0, 0.4023], ["P", "4i", 0.4018, 0, 0.9439]], "relaxed_in": "r²SCAN+rVV10", "starting_structure": "a calculated one from the Materials Project"}, "ground_state": {"method": "r²SCAN+rVV10", "program": "dft", "energy_above_hull_meV_per_atom": 25, "band_gap_eV": 0.09, "magnetic_order": "none"}, "notes_on_the_results": {"notes": ["The remaining notes are on the crystal's structure and ground state.", "An estimate puts this formula's other structure higher. It rests on a stored DFT result in the DFT code's r²SCAN, shifted by a fit to the scale of the DFT code's r²SCAN+rVV10. Only the shift depends on a structure that a learned potential relaxed."]}, "run_times": {"this_property": ["HSE06 single point with band energies, 2 runs (4 atoms, 162 k-points): 10 s (bands at 6 k-points) and 11 s (bands at 5 k-points) on 16 vCPUs (AMD EPYC).", "r²SCAN+SOC single point with band energies (4 atoms, 320 k-points, with a search for the band edges over many further k-points): 7 s on 16 vCPUs (AMD EPYC).", "HSE06+SOC single point with band energies, 2 runs (4 atoms, 162 k-points): 32 s (bands at 1 k-point) and 40 s (bands at 5 k-points) on 16 vCPUs (AMD EPYC).", "r²SCAN single point, 2 runs (4 atoms): 5 s (120 k-points) and 9 s (432 k-points) on 4 vCPUs (Intel Xeon).", "r²SCAN single point with band energies, 3 runs (4 atoms, 240 k-points): from 3 s (bands at 14 k-points) to 11 s (bands at 353 k-points) on 4 vCPUs, summing to 17 s.", "Together these used 29 vCPU-minutes."]}}